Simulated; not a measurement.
{"formula": "TiSi2", "space_group": "Cmcm", "property": "dilute substitutional solute", "of": {"solute": "Al"}, "method": {"name": "r²SCAN supercell, relaxed in a fixed cell and corrected for its strain", "program": "dft", "known_error": "In pure non-magnetic metals, plain r²SCAN missed 22 measured heats of solution by 0.13 eV on average and up to 0.5, 32 changes of volume by 0.6 Å³ and up to 3.8, with transition metals' the worst, and 18 bindings with a vacancy by 0.07 eV and up to 0.2, and all three heats at saturation were 0.3 to 0.7 eV too high; no compound was checked."}, "notes": ["One atom of Al took the place of one of Si or Ti in a supercell of 54 atoms that repeats every 9.3 Å, and the atoms were relaxed in the fixed cell. Each of three unlike sites was calculated.", "No site between the atoms was calculated. Each relaxation kept its starting symmetry, so a lower form with less would have been missed. Zero-point motion and the entropy of vibrations are left out.", "An element's sites are numbered in the order in which the structure lists them."], "structure": {"cell": {"a": 3.526, "b": 13.509, "c": 3.567}, "sites": [["Ti", "4c", 0, 0.1032, 0.25], ["Si", "4c", 0, 0.4417, 0.25], ["Si", "4c", 0, 0.7503, 0.25]], "relaxed_in": "r²SCAN", "starting_structure": "a calculated one from the Materials Project"}, "values": {"replaces": "Si", "site": ["Si", "4c", 0, 0.7503, 0.25], "heat_of_solution_from_its_element_eV": -0.17, "chemical_potential_of_the_replaced_atom_for_that_heat_from_its_element_eV": -0.05, "heat_of_solution_at_saturation_eV": 0.02, "change_of_volume_Å3_per_solute_atom": 2.2}, "ground_state": {"method": "r²SCAN", "program": "dft", "energy_above_hull_meV_per_atom": 0, "magnetic_order": "none"}, "notes_on_the_results": {"notes": ["Its heat of solution on Si2 is −0.17 eV, counted from fcc Al (space group Fm-3m), so dissolving it gives off heat. That is for the growth of the host that favours the solute most, with a chemical potential, counted from the element at 0 K, of −0.05 eV for Si, in equilibrium with solid TiSi from the Materials Project. It would be −0.03 eV on Si1 and 2.17 eV on Ti, in the growth that favours each. At saturation the heat on Si2 is 0.02 eV, with chemical potentials, counted from the elements at 0 K, of −0.14 eV for Al and 0.00 eV for Si, in equilibrium with solid Ti₄AlSi₇ (structure by analogy). With little or no cost even then, it may dissolve far beyond the dilute limit, or form a compound that isn't listed.", "Relaxing moves the nearest atoms: 4 Si by 0.02 Å outwards on average; 4 Ti by 0.05 Å outwards on average. By the cell's stress and the host's bulk modulus, each atom of Al would swell the crystal by 2.2 Å³, or 15% of a mean atom's volume. No moment was put on the solute."]}, "run_times": {"this_property": ["Choice of a supercell: 3 s on 16 vCPUs (AMD EPYC).", "r²SCAN single point, 9 runs: from 13 s (6 atoms, 1,800 k-points) to 2.6 min (54 atoms, 200 k-points) on 16 vCPUs, summing to 9.5 min.", "r²SCAN relaxation in a fixed cell, 6 runs (54 atoms, 3×3×3 k-mesh): from 22 s (4 steps) to 35 s (5 steps) on 16 vCPUs (AMD EPYC), summing to 2.9 min.", "Together these used 3.3 vCPU-hours.", "Its runs, timed or not, include those on the perfect crystal, but not any shared ones behind its elements' energies and its competing phases."]}}